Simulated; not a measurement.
{"material": "amorphous Si₇₂Ca₂₈ oxynitride with 67% N", "family": "silicate glasses and oxynitrides", "design": {"base": "Si", "second": "Ca", "second_percent": 28, "third": null, "third_percent": 0, "fourth": null, "fourth_percent": 0, "nitrogen": 67}, "nominal_atomic_percent": {"Ca": 12.24, "N": 37.72, "O": 18.58, "Si": 31.46}, "method": "One cell of this glass, which learned potentials quenched from the melt and DFT then relaxed. One cell's values scatter about the glass's. Springs kept the hot anions from pairing. So fast a quench leaves more disorder than a real glass has, and the composition may really crystallise or unmix. VASP then calculated the cells in r²SCAN+rVV10 at one k-point, without spin. A cell counts as relaxed if no force is over 0.15 eV/Å. A learned potential proposes how the ions follow a strain or a field, and directions in which it slides are pinned. That can leave one cell's modulus a fifth too high. The moduli are Voigt's averages, an upper bound. Neighbours are counted within 1.32 times the cation's usual distance to its three nearest anions, and their means are over the cations. The mean bond length averages each kind of bond's median. The formation energy is from the elements' crystals and molecules, whose runs had their own cutoff and k-meshes, with no correction. The electrons' responses are plain r²SCAN's. The spectrum is of independent electrons on a finer mesh, with the empty bands raised by HSE06's shift. Tauc's line is fitted where α is 30,000 to 200,000 per cm, and no gap is given where it ends well below the cells' lowest transitions. The index is at 633 nm, from ε∞ in a finite field, with that spectrum's dispersion.", "check_against_measurements": {"summary": "Against measurements on dense films and bulk glasses of oxides and oxynitrides, this method's mean error, and its root-mean-square error in a change, were: density 1% low and 5% (45 cases); Young's modulus 18% low and 21% (29 cases); index 1% high and 3% (34 cases); dielectric constant κ 3% low and 37% (76 cases); Tauc gap 13% low and 23% (31 cases, and 1 with no value). Over amorphous materials of all sorts, they were 1% high and 2% for 50 bond lengths, and 1% high and 13% for 53 coordination numbers. No formation energy or thermal conductivity was compared.", "properties": {"density": {"bar": "met", "least_change_taken_as_resolved": "12%"}, "Young's modulus": {"bar": "missed, with an error in a change of 21% (23% among films), against a bar of 11% and 64% for predicting no change", "least_change_taken_as_resolved": "26%"}, "refractive index": {"bar": "missed, with an error in a change of 4.1% among films, against a bar of 3.5% and 19% for predicting no change", "least_change_taken_as_resolved": "7%"}, "dielectric constant κ": {"bar": "missed, with an error in a change of 37% (45% among films), against a bar of 15% and 90% for predicting no change", "least_change_taken_as_resolved": "45%"}, "Tauc gap": {"bar": "missed, with an error in a change of 23%, against a bar of 9% and 39% for predicting no change", "least_change_taken_as_resolved": "26%"}, "mean bond length": {"bar": "missed, with an error in a change of 2.7% among films, against a bar of 2% and 22% for predicting no change", "least_change_taken_as_resolved": "4%"}, "mean coordination number": {"bar": "missed, with an error in a change of 13% (15% among films), against a bar of 10% and 69% for predicting no change", "least_change_taken_as_resolved": "17%"}}}, "atoms_in_the_cell": {"Ca": 12, "N": 38, "O": 19, "Si": 32}, "density_g_per_cm3": 2.883, "youngs_modulus_gpa": 128.749, "mean_coordination": 4.659, "mean_bond_length_angstrom": 2.03, "formation_energy_ev_per_atom": -1.811, "static_dielectric_constant": 10.76, "refractive_index": 1.897, "tauc_gap_ev": 4.696, "bulk_modulus_gpa": 97.608, "shear_modulus_gpa": 50.286, "electronic_dielectric_constant": 3.495, "hse06_gap_between_levels_at_gamma_ev": 3.938, "failures": [], "structure_from_the_learned_potential": {"cubic_cell_side_angstrom": 10.872, "positions_angstrom": {"Ca": [[10.481, 9.232, 8.721], [1.539, 9.533, 5.618], [4.519, 0.388, 4.307], [2.065, 8.574, 1.547], [4.395, 2.478, 7.312], [4.774, 0.757, 0.204], [7.011, 7.715, 4.497], [7.684, 6.403, 0.29], [2.866, 8.338, 9.541], [10.81, 3.303, 0.721], [9.672, 9.889, 1.853], [10.533, 4.543, 5.076]], "N": [[0.482, 5.488, 0.075], [1.203, 2.218, 2.339], [0.984, 0.767, 7.459], [2.67, 7.53, 3.433], [8.497, 4.517, 7.669], [0.716, 7.142, 5.341], [0.494, 5.41, 7.535], [2.904, 1.572, 9.593], [1.947, 0.869, 4.736], [3.139, 6.597, 0.246], [9.316, 8.107, 3.887], [0.254, 0.455, 10.064], [5.61, 6.02, 9.683], [6.626, 6.927, 7.2], [5.218, 8.997, 3.268], [5.334, 4.621, 0.824], [8.157, 0.743, 5.168], [8.998, 3.284, 3.909], [4.093, 2.434, 2.59], [4.716, 8.532, 8.297], [3.87, 8.927, 5.532], [4.556, 3.995, 5.513], [2.039, 4.76, 4.145], [0.448, 2.896, 8.753], [9.216, 6.554, 6.424], [6.294, 0.147, 9.494], [6.405, 2.104, 1.295], [10.49, 2.267, 5.918], [9.023, 1.655, 8.51], [2.573, 4.547, 9.178], [2.58, 3.795, 0.661], [5.072, 0.173, 6.841], [2.142, 3.273, 6.587], [9.556, 7.453, 1.131], [6.294, 4.142, 3.259], [9.922, 9.335, 6.273], [8.826, 10.105, 10.319], [7.349, 3.58, 9.904]], "O": [[8.368, 4.037, 1.38], [9.62, 6.71, 9.295], [4.782, 3.206, 9.527], [1.072, 10.25, 2.56], [7.103, 5.203, 5.312], [5.641, 7.292, 1.218], [2.829, 5.896, 6.488], [4.027, 9.442, 0.756], [6.986, 8.222, 9.704], [7.627, 10.233, 7.356], [10.218, 0.825, 3.572], [0.184, 6.149, 2.991], [0.726, 8.218, 10.448], [6.628, 9.7, 0.976], [1.527, 8.057, 7.702], [8.372, 5.862, 3.031], [6.698, 2.154, 7.603], [5.08, 6.507, 4.345], [9.028, 1.825, 0.324]], "Si": [[9.959, 7.827, 5.445], [6.447, 0.445, 7.868], [1.464, 6.705, 6.836], [1.324, 1.312, 9.127], [9.625, 6.916, 2.721], [9.477, 0.736, 10.015], [2.963, 4.49, 5.546], [8.652, 10.405, 6.122], [2.114, 5.302, 10.744], [7.178, 9.799, 10.24], [3.172, 3.168, 10.023], [10.617, 6.952, 10.748], [4.744, 6.19, 0.389], [9.331, 1.799, 4.58], [4.595, 9.423, 6.924], [7.91, 3.001, 8.385], [1.438, 4.065, 8.034], [5.954, 7.42, 8.616], [5.324, 8.892, 1.591], [9.749, 5.771, 7.917], [10.438, 1.915, 7.609], [7.663, 5.783, 6.705], [1.352, 1.776, 6.01], [1.56, 6.392, 3.911], [5.616, 4.915, 4.631], [4.129, 7.944, 4.141], [7.695, 2.76, 0.537], [0.99, 0.841, 3.265], [5.453, 3.292, 2.033], [2.605, 3.042, 2.223], [5.817, 4.346, 10.069], [7.995, 4.232, 3.026]]}}, "structure_relaxed_by_dft": {"cubic_cell_side_angstrom": 10.847, "positions_angstrom": {"Ca": [[10.555, 9.294, 8.613], [1.549, 9.383, 5.016], [4.532, 0.502, 4.303], [2.069, 8.618, 1.481], [4.361, 2.454, 7.388], [4.756, 0.759, 0.192], [7.038, 7.583, 4.371], [7.681, 6.386, 0.21], [2.857, 8.308, 9.466], [10.799, 3.28, 0.739], [9.575, 9.896, 1.859], [10.483, 4.512, 5.088]], "N": [[0.456, 5.506, 0.053], [1.147, 2.374, 2.484], [0.953, 0.772, 7.523], [2.646, 7.542, 3.405], [8.484, 4.489, 7.66], [0.715, 7.015, 5.267], [0.51, 5.38, 7.507], [2.873, 1.605, 9.638], [1.963, 0.872, 4.754], [3.125, 6.632, 0.257], [9.363, 8.079, 3.839], [0.25, 0.511, 10.159], [5.582, 6.004, 9.647], [6.614, 6.919, 7.162], [5.261, 8.945, 3.271], [5.308, 4.631, 0.844], [8.111, 0.71, 5.125], [8.97, 3.277, 3.936], [4.016, 2.539, 2.69], [4.682, 8.501, 8.23], [3.819, 8.908, 5.482], [4.589, 3.928, 5.558], [2.208, 4.668, 3.95], [0.428, 2.918, 8.765], [9.214, 6.497, 6.384], [6.277, 0.137, 9.467], [6.341, 2.105, 1.332], [10.45, 2.228, 5.923], [8.987, 1.64, 8.53], [2.58, 4.537, 9.199], [2.543, 3.865, 0.769], [5.034, 0.186, 6.819], [2.122, 3.25, 6.564], [9.534, 7.456, 1.108], [6.281, 4.148, 3.261], [9.91, 9.287, 6.221], [8.829, 10.04, 10.263], [7.33, 3.571, 9.909]], "O": [[8.346, 4.016, 1.397], [9.587, 6.719, 9.25], [4.763, 3.163, 9.591], [1.163, 10.267, 2.638], [7.097, 5.192, 5.3], [5.662, 7.285, 1.198], [2.807, 5.833, 6.34], [4.063, 9.442, 0.768], [6.941, 8.198, 9.671], [7.592, 10.194, 7.315], [10.197, 0.802, 3.569], [0.204, 6.046, 2.937], [0.73, 8.237, 10.384], [6.675, 9.681, 0.985], [1.53, 7.983, 7.657], [8.369, 5.852, 3.037], [6.667, 2.151, 7.596], [5.033, 6.455, 4.348], [8.963, 1.782, 0.38]], "Si": [[9.945, 7.774, 5.415], [6.421, 0.431, 7.836], [1.469, 6.657, 6.771], [1.297, 1.34, 9.179], [9.638, 6.877, 2.676], [9.44, 0.723, 10.03], [2.995, 4.393, 5.496], [8.625, 10.347, 6.08], [2.094, 5.326, 10.751], [7.176, 9.765, 10.199], [3.146, 3.189, 10.121], [10.584, 6.977, 10.684], [4.728, 6.194, 0.387], [9.294, 1.775, 4.577], [4.55, 9.408, 6.868], [7.88, 2.984, 8.389], [1.452, 4.052, 8.041], [5.924, 7.405, 8.569], [5.363, 8.88, 1.596], [9.744, 5.746, 7.897], [10.393, 1.924, 7.626], [7.652, 5.765, 6.699], [1.334, 1.712, 6.045], [1.591, 6.323, 3.827], [5.609, 4.873, 4.647], [4.141, 7.915, 4.122], [7.646, 2.74, 0.571], [1.002, 0.929, 3.283], [5.389, 3.3, 2.069], [2.531, 3.301, 2.479], [5.792, 4.335, 10.072], [7.975, 4.222, 3.035]]}}, "run_times": ["melt and quench on the learned potential PET-MAD-S 1.6 (with VASP's single points, to correct its pressure), 6 runs (96 to 101 atoms): 5,130 to 8,223 s each on 4 vCPUs (AMD EPYC).", "r²SCAN+rVV10 relaxation in VASP, 6 runs (96 to 101 atoms): 300 to 851 s each on 16 vCPUs (AMD EPYC, Intel Xeon).", "r²SCAN response to a field in VASP, 4 runs (100 to 101 atoms): 817 to 1,579 s each on 16 vCPUs (AMD EPYC, Intel Xeon).", "r²SCAN+rVV10 force constants in VASP, 4 runs (100 to 101 atoms): 551 to 749 s each on 16 vCPUs (AMD EPYC, Intel Xeon).", "r²SCAN+rVV10 elastic constants in VASP, 6 runs (96 to 101 atoms): 514 to 1,214 s each on 16 vCPUs (AMD EPYC, Intel Xeon).", "HSE06 levels in VASP, 4 runs (100 to 101 atoms): 89 to 172 s each on 16 vCPUs (AMD EPYC, Intel Xeon).", "r²SCAN optical spectrum in VASP, 4 runs (100 to 101 atoms): 449 to 759 s each on 16 vCPUs (AMD EPYC, Intel Xeon)."]}